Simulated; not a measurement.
{"formula": "FrYCuS3", "space_group": "Cmcm", "property": "relaxed structure and formation energy", "method": {"name": "r²SCAN+rVV10", "program": "dft", "known_error": "On compounds with a large volume per atom in our tests, it missed measured formation enthalpies by 0.06 eV per atom and volumes by 1.7% on average."}, "notes": ["A learned potential took the relaxation's first steps, and DFT finished it. No distortion of lower symmetry was looked for, except any that an order of spins or orbitals brings, so the crystal may be unstable against one.", "The values with spin–orbit coupling rest on a further run, with no atom moved and the spins started along c. All the others leave it out.", "The hull is built from a list of measured and predicted phases of these elements, in the same method. Most of those were relaxed by a learned potential and then loosely by DFT, which in a few left the potential's cell as it was.", "The states at the Fermi level are averaged over about 0.1 eV.", "A label such as S1 counts that element's sites, in the structure's order.", "Our list of phases has no other structure of this formula, so none was compared.", "Nearly all the compounds of Fr from which the hull is built are copies of like elements' compounds, so a missing competing phase is likelier than usual.", "Francium has no stable isotope, so this crystal is radioactive.", "r²SCAN+rVV10 can give a metal moments that are too large, or that the real one lacks, and can choose the wrong order."], "caution": "Some of these results are doubtful; see the notes after them.", "structure": {"cell": {"a": 4.014, "b": 15.053, "c": 10.623}, "sites": [["Fr", "4c", 0, 0.2661, 0.25], ["Y", "4a", 0, 0, 0], ["Cu", "4c", 0, 0.5487, 0.25], ["S", "4c", 0, 0.9669, 0.25], ["S", "8f", 0, 0.3841, 0.5579]], "relaxed_in": "r²SCAN+rVV10", "before_relaxation": {"source": "a guess, made by putting other elements into another crystal's structure, with its cell estimated from like compounds, by learned potentials and a fit to DFT's volumes", "space_group": "Cmcm", "cell": {"a": 4.015, "b": 15.439, "c": 10.665}, "sites": [["Fr", "4c", 0, 0.2627, 0.25], ["Y", "4a", 0, 0, 0], ["Cu", "4c", 0, 0.5409, 0.25], ["S", "4c", 0, 0.9592, 0.25], ["S", "8f", 0, 0.3852, 0.5635]]}}, "values": {"formation_energy_eV_per_atom": -1.49, "energy_above_hull_meV_per_atom": 27, "band_gap_eV": 0.0, "states_at_fermi_level_per_eV_per_atom": 0.36, "unenhanced_sommerfeld_coefficient_mJ_per_K2_per_mol_of_atoms": 0.85, "density_g_per_cm3": 4.88, "volume_Å3_per_atom": 26.74, "magnetic_order": "antiferromagnetic", "kind_of_order_is_decided_in_this_method": false, "net_moment_μB_per_formula_unit": 0.0, "formation_energy_with_spin_orbit_eV_per_atom": -1.492, "band_gap_with_spin_orbit_eV": 0.0, "states_at_fermi_level_with_spin_orbit_per_eV_per_atom": 0.36, "dimensions_of_bonding": 3, "is_polar": false, "nearest_neighbours_Å": {"Cu–S": 2.28, "Y–S": 2.7, "Fr–S": 3.63}, "neighbours": {"Fr": "8 S (2 at 3.63, 4 at 3.65 and 2 at 3.72 Å) [1 more S at 4.50 Å]", "Y": "6 S (2 at 2.70 and 4 at 2.73 Å) [YS₆ octahedron, angles 84 to 96°]", "Cu": "4 S (2 at 2.28 and 2 at 2.35 Å) [CuS₄ tetrahedron, angles 103 to 127°]", "S1": "2 Cu at 2.35 Å (117° apart), 2 Y at 2.70 Å and 2 Fr at 3.63 Å", "S2": "1 Cu at 2.28 Å, 2 Y at 2.73 Å and 3 Fr (2 at 3.65 and 1 at 3.72 Å)"}, "shortest_distances_of_other_pairs_Å": {"Y–Cu": 3.41, "Fr–Cu": 3.84}, "lowest_mixture_of_other_formulas": [{"formula": "FrYS2", "space_group": "P6_3/mmc", "share_of_atoms": 0.667, "formation_energy_eV_per_atom": -2.13, "structure_is_by_analogy": true}, {"formula": "CuS", "space_group": "R-3m", "share_of_atoms": 0.333, "formation_energy_eV_per_atom": -0.291, "structure_is_from": "our own calculations"}], "energy_above_that_mixture_meV_per_atom": 27}, "notes_on_the_results": {"notes": ["Through its 6 S, Y shares edges with 2 Y and 4 Cu, and corners with 2 Y (Y–S–Y 159°). Through its 4 S, Cu shares edges with 4 Y, and corners with 2 Cu (Cu–S–Cu 117°). That count leaves out Fr.", "The formation energy is relative to bcc Fr (a calculated form, as the solid has never been made), hcp Y (ferromagnetic in r²SCAN+rVV10, unlike the real metal; the moments lower that metal by about 40 meV per Y atom), fcc Cu and orthorhombic S₈.", "The CuS in the mixture lies 8 meV per atom below a measured form, which is in space group P6_3/mmc (COD 9009723).", "The relaxed crystal is itself among the listed phases, one built by analogy with a form of CsCeCuS₃.", "The magnetic order is undecided, since the lowest states are too close to rank with confidence."]}, "run_times": {"relaxation_and_ground_state": ["The learned potential PET-MAD, first guess at the structure, which DFT may not use (12 atoms): 9 s on 4 vCPUs (AMD EPYC).", "r²SCAN+rVV10 single point, 2 runs (12 atoms): 45 s (120 k-points, light settings) and 1.9 min (48 k-points, spin-polarised) on 4 vCPUs (Intel Xeon).", "r²SCAN+rVV10 single point, 15 runs (spin-polarised): from 21 s (12 atoms, 108 k-points, light settings) to 4.9 min (24 atoms, 144 k-points) on 16 vCPUs (Intel Xeon), summing to 20 min.", "r²SCAN+rVV10 relaxation (12 atoms, 120 k-points, spin-polarised, 7 steps): 2.7 min on 16 vCPUs (Intel Xeon).", "r²SCAN+rVV10 single point with band energies (24 atoms, 144 k-points, bands at 99 k-points, spin-polarised): 6.3 min on 16 vCPUs (Intel Xeon).", "r²SCAN+rVV10 single point with density of states (24 atoms, 32 k-points, 256-point k-mesh for the density of states, spin-polarised): 2.5 min on 16 vCPUs (Intel Xeon).", "r²SCAN+rVV10+SOC single point with density of states (24 atoms, 32 k-points, 256-point k-mesh for the density of states): 35 min on 16 vCPUs (Intel Xeon).", "Together these used 18 vCPU-hours."]}}